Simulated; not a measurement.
{"material": "Mo(110) on TiC(001) (rock salt structure)", "family": "metal films on conducting carbides and nitrides", "design": {"metal": "Mo(110)", "substrate": "TiC(001)"}, "interface": "Mo(110) on TiC(001) (rock salt structure)", "metal_structure": "bcc", "model": "A clean film on a clean face, at 0 K. It is strained to a common cell with at least six of its atoms to a layer, and never to a smaller one or a multiple of that, even where the two lattices match, so it usually meets the face at many different sites. The work of adhesion is the work to part them, or twice the metal's surface energy if that is less. The contact angle follows from it by the Young–Dupré equation.", "method": "r²SCAN+rVV10 with PAW at 450 eV, in the DFT code. The learned potential PET-MAD searched for the face's reconstruction and the film's placing, and DFT relaxed the lowest that it found, with the ceramic's lower half held and the film's outer layers rigid. There is no dipole correction. Each material's crystal and surface energy, and an insulator's band edges, were calculated once beforehand, and aren't among this design's timed runs.", "check_against_measurements": {"summary": "The work of adhesion was compared with published wetting, mostly read at second hand (Samsonov 1980, Xiao 1996, Nicholas 1998, Frage 2002, and others). Nearly all is of liquid drops, whose works were divided by 0.78, the median ratio of the liquids' measured tensions to the calculated surface energies. Only six pairs on these crystals were scored, too few for a verdict. Changes between Ag, Cu, Co and Ni on TiN were 0.89 J/m² off, against 1.68 for predicting none. The one change of substrate was 2.7 J/m² off, against a single doubtful angle for Co on ZrN, so the least change is supported only for a change of metal. On TiN and TiC, Ag, Cu, Co and Sn came out 0.5 to 1.2 J/m² too high. Pairs that reacted in the laboratory or were disputed were left out, though some are allowed here, such as Co on TiC. The angle was not scored, and the height is unchecked. Those six are all on the rock salt structure. Two that were found later, Cu on Mo₂C and Ag on Ti₂SnC, were missed by 0.1 and 0.2 J/m². The second was calculated to wet fully, so its value is just twice silver's surface energy. The other structures are unchecked, as are films of Sb, Bi and compounds.", "properties": {"work of adhesion": {"bar": "missed, with an error in a change of 1.30 J/m² where at most 0.45 was allowed, on 4 independent changes where 8 were needed", "least_change_taken_as_resolved": "1.5 J/m²"}}}, "work_of_adhesion_J_per_m2": 3.89, "work_to_part_J_per_m2": 3.89, "work_to_part_before_sides_relax_J_per_m2": 5.21, "work_to_part_by_PET_MAD_J_per_m2": 3.54, "given_back_as_sides_relax_J_per_m2": {"film": 0.35, "ceramic": 0.98}, "contact_angle_degrees": 81, "metal_surface_energy_J_per_m2": 3.37, "ceramic_surface_energy_mean_of_both_faces_J_per_m2": 2.1, "first_layer_above_highest_ceramic_atom_angstrom": 1.54, "first_layer_to_nearest_ceramic_atom": {"Mo–C": {"least_angstrom": 2.14, "mean_angstrom": 2.27, "film_atoms": 12, "film_atoms_near_the_least": 12, "near_means_within_angstrom": 0.35}, "Mo–Ti": {"least_angstrom": 2.56, "mean_angstrom": 2.71, "film_atoms": 12, "film_atoms_near_the_least": 11, "near_means_within_angstrom": 0.35}}, "in_the_top_angstrom_of_a_cell_of_the_bare_face": "1 C and 1 Ti", "area_angstrom2": 84.0, "film_principal_strains": [0.008, -0.006], "angle_as_laid_between_film_shortest_in_plane_bond_and_face_shortest_repeat_degrees": 21.8, "k_mesh": [4, 2, 1], "structure_relaxed_by_PET_MAD": {"cell_angstrom": [[3.055, 6.111, 0.0], [-12.221, 3.055, 0.0], [0.0, 0.0, 26.451]], "elements": ["C", "C", "C", "C", "C", "C", "C", "C", "C", "Ti", "Ti", "Ti", "Ti", "Ti", "Ti", "Ti", "Ti", "Ti", "C", "C", "C", "C", "C", "C", "C", "C", "C", "Ti", "Ti", "Ti", "Ti", "Ti", "Ti", "Ti", "Ti", "Ti", "C", "C", "C", "C", "C", "C", "C", "C", "C", "Ti", "Ti", "Ti", "Ti", "Ti", "Ti", "Ti", "Ti", "Ti", "C", "C", "C", "C", "C", "C", "C", "C", "C", "Ti", "Ti", "Ti", "Ti", "Ti", "Ti", "Ti", "Ti", "Ti", "Mo", "Mo", "Mo", "Mo", "Mo", "Mo", "Mo", "Mo", "Mo", "Mo", "Mo", "Mo", "Mo", "Mo", "Mo", "Mo", "Mo", "Mo", "Mo", "Mo", "Mo", "Mo", "Mo", "Mo", "Mo", "Mo", "Mo", "Mo", "Mo", "Mo", "Mo", "Mo", "Mo", "Mo", "Mo", "Mo", "Mo", "Mo", "Mo", "Mo", "Mo", "Mo", "Mo", "Mo", "Mo", "Mo", "Mo", "Mo"], "positions_angstrom": [[-7.638, 4.582, 5.5], [-7.638, 7.637, 5.5], [-4.583, 4.582, 5.5], [-4.583, 7.637, 5.5], [-1.527, 4.582, 5.5], [-4.583, 1.527, 5.5], [-10.693, 4.582, 5.5], [1.528, 4.582, 5.5], [-1.527, 1.527, 5.5], [-9.166, 3.055, 5.599], [-9.166, 6.11, 5.599], [-6.11, 3.055, 5.599], [-6.11, 6.11, 5.599], [-3.055, 3.055, 5.599], [-3.055, 6.11, 5.599], [-9.166, 9.166, 5.599], [0.0, 3.055, 5.599], [0.0, 6.11, 5.599], [-9.166, 3.055, 7.687], [-9.166, 6.111, 7.687], [-6.111, 3.055, 7.687], [-6.111, 6.111, 7.687], [-3.055, 3.055, 7.687], [-3.055, 6.111, 7.687], [0.0, 0.0, 7.687], [0.0, 3.055, 7.687], [0.0, 6.111, 7.687], [-7.638, 4.583, 7.687], [-7.638, 7.638, 7.687], [-4.583, 4.583, 7.687], [-4.583, 7.638, 7.687], [-1.528, 4.583, 7.687], [-4.583, 1.528, 7.687], [-10.694, 4.583, 7.687], [1.528, 4.583, 7.687], [-1.528, 1.528, 7.687], [-7.618, 4.563, 9.863], [-7.619, 7.657, 9.856], [-4.581, 4.558, 9.902], [-4.59, 7.657, 9.897], [-1.548, 4.562, 9.849], [-4.6, 1.541, 9.861], [-10.675, 4.578, 9.836], [1.532, 4.587, 9.819], [-1.541, 1.53, 9.862], [-9.158, 3.059, 9.76], [-9.146, 6.119, 9.832], [-6.11, 3.056, 9.764], [-6.104, 6.116, 9.858], [-3.065, 3.051, 9.773], [-3.065, 6.104, 9.86], [0.01, 0.003, 9.839], [-0.005, 3.06, 9.842], [-0.011, 6.113, 9.84], [-9.217, 3.088, 12.694], [-9.112, 6.102, 12.005], [-6.124, 3.069, 12.777], [-6.122, 6.122, 12.196], [-3.037, 2.991, 12.648], [-3.059, 6.1, 12.169], [-0.015, 0.003, 12.118], [0.042, 3.069, 12.04], [-0.057, 6.104, 12.019], [-7.61, 4.638, 11.918], [-7.73, 7.689, 11.934], [-4.5, 4.61, 11.99], [-4.671, 7.606, 11.976], [-1.453, 4.524, 11.916], [-4.597, 1.461, 11.916], [-10.689, 4.691, 11.876], [1.524, 4.591, 11.873], [-1.497, 1.445, 11.922], [-11.843, 6.559, 14.196], [-10.862, 11.126, 14.422], [-12.593, 9.171, 14.142], [-14.868, 7.542, 14.291], [-13.745, 11.847, 14.302], [-15.652, 10.039, 14.226], [-18.014, 8.161, 14.231], [-16.875, 12.481, 14.31], [-18.784, 10.651, 14.268], [-21.109, 9.028, 14.127], [-19.838, 13.146, 14.325], [-9.661, 8.474, 14.277], [-10.256, 6.275, 16.453], [-9.219, 10.617, 16.524], [-11.244, 8.809, 16.47], [-13.282, 7.109, 16.489], [-12.255, 11.392, 16.526], [-14.282, 9.636, 16.465], [-16.348, 7.85, 16.469], [-15.324, 12.149, 16.558], [-17.355, 10.34, 16.471], [-19.424, 8.559, 16.464], [-18.4, 12.902, 16.506], [-20.425, 11.078, 16.472], [-11.762, 6.672, 18.728], [-10.743, 11.0, 18.728], [-12.78, 9.218, 18.728], [-14.817, 7.435, 18.728], [-13.798, 11.764, 18.728], [-15.835, 9.981, 18.728], [-17.872, 8.199, 18.728], [-16.854, 12.528, 18.728], [-18.891, 10.745, 18.728], [-20.928, 8.963, 18.728], [-19.909, 13.291, 18.728], [-9.725, 8.454, 18.728], [-10.234, 6.29, 20.951], [-9.216, 10.618, 20.951], [-11.252, 8.836, 20.951], [-13.289, 7.053, 20.951], [-12.271, 11.382, 20.951], [-14.308, 9.599, 20.951], [-16.345, 7.817, 20.951], [-15.326, 12.146, 20.951], [-17.363, 10.363, 20.951], [-19.4, 8.581, 20.951], [-18.382, 12.909, 20.951], [-20.418, 11.127, 20.951]]}, "structure_relaxed_by_DFT": {"cell_angstrom": [[3.055, 6.111, 0.0], [-12.221, 3.055, 0.0], [0.0, 0.0, 26.451]], "elements": ["C", "C", "C", "C", "C", "C", "C", "C", "C", "Ti", "Ti", "Ti", "Ti", "Ti", "Ti", "Ti", "Ti", "Ti", "C", "C", "C", "C", "C", "C", "C", "C", "C", "Ti", "Ti", "Ti", "Ti", "Ti", "Ti", "Ti", "Ti", "Ti", "C", "C", "C", "C", "C", "C", "C", "C", "C", "Ti", "Ti", "Ti", "Ti", "Ti", "Ti", "Ti", "Ti", "Ti", "C", "C", "C", "C", "C", "C", "C", "C", "C", "Ti", "Ti", "Ti", "Ti", "Ti", "Ti", "Ti", "Ti", "Ti", "Mo", "Mo", "Mo", "Mo", "Mo", "Mo", "Mo", "Mo", "Mo", "Mo", "Mo", "Mo", "Mo", "Mo", "Mo", "Mo", "Mo", "Mo", "Mo", "Mo", "Mo", "Mo", "Mo", "Mo", "Mo", "Mo", "Mo", "Mo", "Mo", "Mo", "Mo", "Mo", "Mo", "Mo", "Mo", "Mo", "Mo", "Mo", "Mo", "Mo", "Mo", "Mo", "Mo", "Mo", "Mo", "Mo", "Mo", "Mo"], "positions_angstrom": [[-7.638, 4.582, 5.5], [-7.638, 7.637, 5.5], [-4.583, 4.582, 5.5], [-4.583, 7.637, 5.5], [-1.527, 4.582, 5.5], [-4.583, 1.527, 5.5], [-10.693, 4.582, 5.5], [1.528, 4.582, 5.5], [-1.527, 1.527, 5.5], [-9.166, 3.055, 5.599], [-9.166, 6.11, 5.599], [-6.11, 3.055, 5.599], [-6.11, 6.11, 5.599], [-3.055, 3.055, 5.599], [-3.055, 6.11, 5.599], [-9.166, 9.166, 5.599], [0.0, 3.055, 5.599], [0.0, 6.11, 5.599], [-9.166, 3.055, 7.687], [-9.166, 6.111, 7.687], [-6.111, 3.055, 7.687], [-6.111, 6.111, 7.687], [-3.055, 3.055, 7.687], [-3.055, 6.111, 7.687], [0.0, 0.0, 7.687], [0.0, 3.055, 7.687], [0.0, 6.111, 7.687], [-7.638, 4.583, 7.687], [-7.638, 7.638, 7.687], [-4.583, 4.583, 7.687], [-4.583, 7.638, 7.687], [-1.528, 4.583, 7.687], [-4.583, 1.528, 7.687], [-10.694, 4.583, 7.687], [1.528, 4.583, 7.687], [-1.528, 1.528, 7.687], [-7.621, 4.567, 9.856], [-7.623, 7.66, 9.842], [-4.58, 4.563, 9.878], [-4.59, 7.655, 9.875], [-1.544, 4.565, 9.839], [-4.595, 1.542, 9.861], [-10.677, 4.584, 9.822], [1.536, 4.595, 9.815], [-1.534, 1.531, 9.849], [-9.155, 3.06, 9.758], [-9.154, 6.126, 9.812], [-6.11, 3.053, 9.767], [-6.106, 6.115, 9.835], [-3.066, 3.048, 9.766], [-3.064, 6.101, 9.839], [0.016, 0.003, 9.807], [-0.011, 3.062, 9.815], [0.002, 6.111, 9.826], [-9.213, 3.084, 12.646], [-9.111, 6.11, 12.006], [-6.134, 3.069, 12.726], [-6.119, 6.126, 12.184], [-3.038, 2.992, 12.636], [-3.062, 6.088, 12.166], [-0.003, 0.021, 12.152], [0.056, 3.077, 12.034], [-0.054, 6.104, 12.022], [-7.62, 4.645, 11.916], [-7.712, 7.693, 11.926], [-4.514, 4.608, 11.977], [-4.662, 7.595, 11.962], [-1.469, 4.526, 11.909], [-4.59, 1.453, 11.924], [-10.677, 4.696, 11.856], [1.532, 4.603, 11.883], [-1.482, 1.455, 11.92], [-11.879, 6.469, 14.185], [-10.957, 11.153, 14.437], [-12.607, 9.146, 14.158], [-14.895, 7.573, 14.283], [-13.776, 11.861, 14.31], [-15.658, 10.046, 14.238], [-18.036, 8.147, 14.236], [-16.882, 12.469, 14.31], [-18.785, 10.627, 14.261], [-21.137, 9.033, 14.134], [-19.851, 13.102, 14.299], [-9.673, 8.491, 14.303], [-10.272, 6.266, 16.468], [-9.247, 10.608, 16.524], [-11.272, 8.806, 16.476], [-13.295, 7.095, 16.497], [-12.289, 11.396, 16.554], [-14.312, 9.631, 16.47], [-16.363, 7.85, 16.475], [-15.344, 12.151, 16.559], [-17.382, 10.339, 16.472], [-19.433, 8.56, 16.459], [-18.414, 12.894, 16.514], [-20.452, 11.081, 16.474], [-11.782, 6.669, 18.711], [-10.764, 10.998, 18.711], [-12.8, 9.215, 18.711], [-14.837, 7.433, 18.711], [-13.819, 11.762, 18.711], [-15.856, 9.979, 18.711], [-17.893, 8.197, 18.711], [-16.874, 12.525, 18.711], [-18.911, 10.743, 18.711], [-20.948, 8.961, 18.711], [-19.93, 13.289, 18.711], [-9.745, 8.452, 18.711], [-10.254, 6.287, 20.934], [-9.236, 10.616, 20.934], [-11.273, 8.833, 20.934], [-13.31, 7.051, 20.934], [-12.291, 11.38, 20.934], [-14.328, 9.597, 20.934], [-16.365, 7.815, 20.934], [-15.347, 12.143, 20.934], [-17.383, 10.361, 20.934], [-19.42, 8.579, 20.934], [-18.402, 12.907, 20.934], [-20.439, 11.125, 20.934]]}, "notes_on_the_results": {"warnings": ["The ceramic's top, from which the height is taken, is at its highest C, and 0.69 Å above the bare face's. Of the atoms in its outer 1 Å, 6 of 9 C have risen by 0.12 to 0.69 Å. The rest have kept their heights within 0.1 Å."]}, "run_times": ["search of a film's placings with PET-MAD (120 atoms): 106 s on 16 vCPUs (AMD EPYC).", "r²SCAN+rVV10 relaxation of a slab, 5 runs (48 to 120 atoms): 33 to 269 s each on 16 vCPUs (AMD EPYC, Intel Xeon)."]}